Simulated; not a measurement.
{"formula": "CaMg4Ag", "space_group": "Pmma", "property": "electric field gradients and quadrupole couplings", "method": {"name": "r²SCAN", "program": "our DFT code", "known_error": "In our tests on 74 crystals, 83 quadrupole couplings of various elements lay typically 10% from the measured ones, and within 25% four times in five, though small ones can be far off."}, "notes": ["The gradients are for atoms at rest. Vzz is the tensor's principal value of largest size. A coupling is the size of eQVzz/h, for the isotope's tabulated quadrupole moment Q (Stone, IAEA, INDC(NDS)-0833, 2021). A site's number counts its element's sites in the structure's order."], "caution": "Some of these results are doubtful; see the notes after them.", "structure": {"cell": {"a": 8.807, "b": 4.337, "c": 7.694}, "sites": [["Ca", "2e", 0.25, 0, 0.3966], ["Mg", "2a", 0, 0, 0], ["Mg", "2f", 0.25, 0.5, 0.0485], ["Mg", "4j", 0.0594, 0.5, 0.6974], ["Ag", "2e", 0.25, 0, 0.7954]], "relaxed_in": "r²SCAN", "starting_structure": "a calculated one from the Alexandria database"}, "values": {"sites": {"Ca": {"Vzz_1e21_V_per_m2": 1.42, "asymmetry": 0.52, "isotope": "43Ca", "quadrupole_coupling_size_MHz": 1.4, "highest_NQR_line_MHz": 0.292}, "Mg1": {"Vzz_1e21_V_per_m2": -1.54, "asymmetry": 0.06, "Vzz_axis": "towards a neighbouring Ag", "isotope": "25Mg", "quadrupole_coupling_size_MHz": 7.4, "highest_NQR_line_MHz": 2.22}, "Mg2": {"Vzz_1e21_V_per_m2": 0.34, "asymmetry": 0.22, "Vzz_axis": "along a", "isotope": "25Mg", "quadrupole_coupling_size_MHz": 1.62, "highest_NQR_line_MHz": 0.483}, "Mg3": {"Vzz_1e21_V_per_m2": 0.56, "asymmetry": 0.55, "Vzz_axis": "at 87° to its shortest bond (to Ag)", "isotope": "25Mg", "quadrupole_coupling_size_MHz": 2.68, "highest_NQR_line_MHz": 0.762}, "Ag": {"Vzz_1e21_V_per_m2": 2.1, "asymmetry": 0.84}}}, "ground_state": {"method": "r²SCAN", "program": "our DFT code", "energy_above_hull_meV_per_atom": 18, "magnetic_order": "none"}, "repeats": [{"of": "a calculation of field gradients", "report": ["Electric field gradients at Mg, by VASP in r²SCAN, for the crystal at rest. Vzz is the tensor's principal value of largest size, in 10²¹ V/m², and η its asymmetry. C_Q is the size of eQVzz/h, for ²⁵Mg, which has spin 5/2 and Q = +199 mb. Every atom is held where it was in our DFT code's calculation of the field gradients.", "Mg1: Vzz = −1.74 towards a neighbouring Ag and η = 0.08, so ²⁵Mg has C_Q = 8.37 MHz and its highest NQR line at 2.51 MHz.", "Mg2: Vzz = +0.38 along a and η = 0.18, so ²⁵Mg has C_Q = 1.81 MHz and its highest NQR line at 0.540 MHz. A coarser mesh of k-points changes it by 10%.", "Mg3: Vzz = +0.62 at 87° to its shortest bond (to Ag) and η = 0.60, so ²⁵Mg has C_Q = 2.99 MHz and its highest NQR line at 0.846 MHz.", "Of these sites Mg1 counts, since its gradient is the largest.", "Vzz at other sites: Ca +1.41, Ag +2.09 (with η = 0.83, so of unsure sign).", "In our tests in r²SCAN, gradients of over 10²¹ V/m² differed between the two codes by 2.5% in the median, and by 14% or more at one site in ten.", "The number of sites follows from the structure, which the repeat holds, so it isn't checked."]}], "notes_on_the_results": {"notes": ["At Mg2, a coarser mesh of k-points changes the gradient by 10%.", "At Ca and Ag, a coarser mesh of k-points may change the gradient by up to a quarter, or by 0.04 × 10²¹ V/m² where it is small.", "Where the asymmetry is near 1, Vzz's sign and axis say little."]}, "run_times": {"this_property": ["Our DFT code, r²SCAN single point with electric field gradients, 2 runs (12 atoms): 10 s (320 k-points) and 17 s (660 k-points) on 16 vCPUs (AMD EPYC)."]}}